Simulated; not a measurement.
{"formula": "Co5IrAl6", "space_group": "Cmmm", "property": "relaxed structure and formation energy", "method": {"name": "r²SCAN", "program": "dft", "known_error": "On magnetic metals in our tests, it missed measured formation enthalpies by 0.08 eV per atom and volumes by 2% on average. Its competing phases and elements may have used any of our builds. Put on one zero, their energies agreed within 0.13 meV per atom in nine of ten, but about one magnetic run in fifty ended in another state."}, "notes": ["A learned potential took the relaxation's first steps, and DFT finished it. No distortion of lower symmetry was looked for, except any that an order of spins or orbitals brings, so the crystal may be unstable against one.", "The values with spin–orbit coupling rest on a further run, with no atom moved and the spins started along c. All the others leave it out.", "The hull is built from a list of measured and predicted phases of these elements, in the same method. Most of those were relaxed by a learned potential and then loosely by DFT, which in a few left the potential's cell as it was.", "In our tests the cohesive energies of 22 transition metals missed by 0.4 eV per atom on average, and a compound carries its elements' errors in proportion.", "The states at the Fermi level are averaged over about 0.1 eV.", "A label such as Co1 counts that element's sites, in the structure's order.", "The formation energy is relative to ferromagnetic fcc Co (lower in r²SCAN than its usual form), fcc Ir and fcc Al.", "Our list of phases has no other structure of this formula, so none was compared.", "r²SCAN puts the magnetic metals Cr, Fe and Co too low in energy beside many of their compounds, so one that has been made can seem unstable, most of all where that element is among its competing phases. In our tests, the formation energies of CoSb, Co₂P, Zr₂Co, HfCo₂, FeGe, FeSi and Cr₃Si lay about 0.1 to 0.2 eV per atom above measured ones, but those of Pt's alloys with Cr or Fe (CrPt₃, FePt, FePt₃ and Fe₃Pt) lay about as far below.", "r²SCAN can give a metal moments that are too large, or that the real one lacks, and can choose the wrong order."], "caution": "Some of these results are doubtful; see the notes after them.", "values": {"formation_energy_eV_per_atom": -0.619, "energy_above_hull_meV_per_atom": 12, "cohesive_energy_eV_per_atom": 4.98, "band_gap_eV": 0.0, "states_at_fermi_level_per_eV_per_atom": 0.17, "unenhanced_sommerfeld_coefficient_mJ_per_K2_per_mol_of_atoms": 0.39, "density_g_per_cm3": 7.6, "volume_Å3_per_atom": 11.8, "magnetic_order": "antiferromagnetic", "kind_of_order_is_decided_in_this_method": false, "net_moment_μB_per_formula_unit": 0.0, "formation_energy_with_spin_orbit_eV_per_atom": -0.615, "band_gap_with_spin_orbit_eV": 0.0, "states_at_fermi_level_with_spin_orbit_per_eV_per_atom": 0.17, "dimensions_of_bonding": 3, "is_polar": false, "nearest_neighbours_Å": {"Co–Al": 2.44, "Ir–Al": 2.52}, "neighbours": {"Co1": "8 Al (4 at 2.45 and 4 at 2.50 Å), 4 Co at 2.85 Å and 2 Ir at 2.92 Å", "Co2": "8 Al (2 at 2.44, 2 at 2.46 and 4 at 2.47 Å) and 6 Co (2 at 2.84, 2 at 2.85 and 2 at 2.92 Å)", "Co3": "8 Al (2 at 2.46, 4 at 2.50 and 2 at 2.52 Å), 4 Co (2 at 2.83 and 2 at 2.92 Å) and 2 Ir at 2.85 Å", "Ir": "8 Al (4 at 2.52 and 4 at 2.53 Å) and 6 Co (4 at 2.85 and 2 at 2.92 Å)", "Al1": "6 Co (2 at 2.45, 2 at 2.46 and 2 at 2.52 Å), 2 Ir at 2.52 Å and 5 Al (1 at 2.82 and 4 at 2.87 Å)", "Al2": "7 Co at 2.44 to 2.50 Å, 1 Ir at 2.53 Å and 5 Al (2 at 2.79 and 3 at 2.87 Å)"}, "lowest_mixture_of_other_formulas": [{"formula": "CoAl", "space_group": "Pm-3m", "share_of_atoms": 0.667, "formation_energy_eV_per_atom": -0.537, "structure_is_from": "the Materials Project"}, {"formula": "CoIrAl2", "space_group": "Fm-3m", "share_of_atoms": 0.333, "formation_energy_eV_per_atom": -0.816, "structure_is_from": "the Materials Project"}], "energy_above_that_mixture_meV_per_atom": 12}, "structure": {"cell": {"a": 4.022, "b": 12.068, "c": 5.837}, "sites": [["Co", "2a", 0, 0, 0], ["Co", "4i", 0, 0.3331, 0], ["Co", "4j", 0, 0.3323, 0.5], ["Ir", "2d", 0, 0, 0.5], ["Al", "4l", 0, 0.5, 0.2412], ["Al", "8n", 0, 0.1698, 0.2461]], "relaxed_in": "r²SCAN", "before_relaxation": {"source": "a calculated one from the Alexandria database", "space_group": "Cmmm", "cell": {"a": 4.08, "b": 12.249, "c": 5.775}, "sites": [["Co", "2a", 0, 0, 0], ["Co", "4i", 0, 0.3333, 0], ["Co", "4j", 0, 0.3331, 0.5], ["Ir", "2d", 0, 0, 0.5], ["Al", "4l", 0, 0.5, 0.2401], ["Al", "8n", 0, 0.1702, 0.2462]]}}, "notes_on_the_results": {"notes": ["The relaxed crystal is itself among the listed phases, one from Alexandria.", "The magnetic order is undecided, since the lowest states are too close to rank with confidence.", "Against the structure on which the magnetic orders were first compared, the lowest one's relaxation strains the crystal by up to 2.5%."]}, "run_times": {"relaxation_and_ground_state": ["The learned potential PET-OMat, first guess at the structure, which DFT may not use (12 atoms): 12 s on 4 vCPUs (AMD EPYC).", "r²SCAN single point (12 atoms, 72 k-points, spin-polarised): 2.4 min on 4 vCPUs (AMD EPYC).", "r²SCAN single point, 8 runs (24 atoms, spin-polarised, light settings): from 27 s (108 k-points) to 1.9 min (135 k-points) on 16 vCPUs (AMD EPYC), summing to 10 min.", "r²SCAN relaxation, 4 runs (spin-polarised): from 12 s (12 atoms, 270 k-points, 5 steps) to 25 s (24 atoms, 140 k-points, 6 steps) on 16 vCPUs (AMD EPYC), summing to 77 s.", "r²SCAN single point, 14 runs (12 atoms, light settings): from 11 s (216 k-points) to 38 s (216 k-points, spin-polarised) on 4 vCPUs (AMD EPYC), summing to 5.9 min.", "r²SCAN single point, 15 runs (spin-polarised): from 14 s (24 atoms, 120 k-points, light settings) to 38 s (24 atoms, 150 k-points, light settings) on 16 vCPUs (AMD EPYC), summing to 5.8 min.", "r²SCAN single point with band energies (24 atoms, 288 k-points, bands at 156 k-points, spin-polarised): 62 s on 16 vCPUs (AMD EPYC).", "r²SCAN single point with density of states (24 atoms, 64 k-points, 512-point k-mesh for the density of states, spin-polarised): 25 s on 16 vCPUs (AMD EPYC).", "r²SCAN+SOC single point with density of states (24 atoms, 64 k-points, 512-point k-mesh for the density of states): 2.2 min on 16 vCPUs (AMD EPYC).", "Together these used 6.1 vCPU-hours."]}}